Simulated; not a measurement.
{"material": "amorphous SiO₂/largely crystalline HfO₂ with an oxide layer of 75% Nd and 25% Mo", "family": "dipole layers between amorphous silica and largely crystalline hafnia", "design": {"dopant": "Nd", "codopant": "Mo", "share": 25}, "added_cations_1e14_per_cm2": {"Mo": 1.81, "Nd": 5.44}, "method": "Learned potentials made this structure. NEP89 quenched the two films, and PET-MAD relaxed them, and then, with every mass set to 25 u, melted the middle of the stack at 5000 K, held it at 3200 K for 4.5 ps, cooled it to 1400 K in 9 ps and then to 100 K, and relaxed it. r²SCAN in our DFT code at 500 eV (PAW, Γ point, dipole correction) then relaxed it for up to 12 steps, towards 0.12 eV/Å. Atoms tagged 0 stayed where the potentials put them, and those tagged 2 moved as one body. The undoped stacks' and crystalline oxides' values were calculated beforehand in our DFT code, with the same PAW files. A threshold shift is the vacuum step of a blank, which is the same stack with a layer of HfO₂, less this stack's. The learned potential is poor for open 4f shells, so it melted La in place of Nd, and only the DFT relaxation tells the two apart. There Nd is trivalent, with its 4f electrons held in the core, so their levels are left out of the gap.", "check_against_measurements": "This method missed its check: for six elements, differences between mean shifts were 0.32 V off, where 0.25 was allowed and predicting no change gives 0.44. That supports a large change's direction, and not its size. The other quantities are unchecked. No measured shift was compared for Mo. No measured shift was compared for Nd.", "limits": "There is no silicon channel, gate metal or fixed charge, and the layer was put at the interface by hand. The potentials have no explicit long-range electrostatics. PET-MAD's energies favour large dipoles more than r²SCAN's do, so it probably exaggerates differences between layers. The slab's free faces can set its gap. The melt's height is fixed by an assumed volume for each oxide, which the added thickness mostly repeats.", "note": "This is one small glass. Its step scatters from glass to glass by 0.6 to 1.2 V, depending on the layer, so only the mean of many is a prediction. A state's shares are as our DFT code divides it among the atoms, and another division would give other shares.", "caution": "Some of these results are doubtful; see the notes after them.", "zero_of_the_shifts": "The blank only adds HfO₂ to HfO₂, which should shift nothing, yet its vacuum step lies 0.26 ± 0.05 V from that of the stack with no layer, for an unknown cause. So the zero of these shifts is unsure by about that much, and those from the blank were mostly more negative than the measured ones.", "threshold_shift_of_all_cells_V": {"mean": -0.444, "standard_error": 0.076, "cells": 126, "mean_from_the_stack_with_no_layer": -0.181}, "r2SCAN": {"vacuum_step_hafnia_less_silica_eV": -1.637, "slab_gap_eV": 2.674, "highest_filled_state_shares": {"Si": 0.03, "O": 0.95, "Hf": 0.01, "Nd": 0.01, "Mo": 0.0}, "lowest_empty_state_shares": {"Si": 0.0, "O": 0.36, "Hf": 0.03, "Nd": 0.01, "Mo": 0.59}, "threshold_shift_V": 0.158, "largest_force_left_eV_per_angstrom": 0.36, "dopants": {"Mo": {"effective_coordination_number": 3.9, "oxygen_bond_angstrom": 1.797, "share_of_its_oxygens_on_Si": 0.11, "share_of_its_oxygens_on_Hf": 0.56}, "Nd": {"effective_coordination_number": 5.71, "oxygen_bond_angstrom": 2.404, "share_of_its_oxygens_on_Si": 0.27, "share_of_its_oxygens_on_Hf": 0.73}}, "Si_O_Si_bridges": 43, "oxygens_on_one_Si": 10, "O_O_bonds": 0}, "structure_from_the_learned_potentials": {"cell_angstrom": [10.5, 10.5, 30.0], "elements": "Si O Si O O O O O O Si O O Si O O O Si O O O Si O O O Si O O O O O Si O Si Si Si Si Si Si O O O O O Si Si O O O Si O O Si O Si Si O O Si O Si O O O O Si O O O O O Si O O Hf O O O O O O O O Hf Hf O Hf O O Hf O O O O O O O O O Hf Hf Hf Hf Hf Hf Hf O Hf O O O O O Hf Hf Hf Hf O O O Hf O O O Hf O O O Hf O O O O O Hf Hf O O O O Hf O Hf O O Nd O O Nd Nd O O Nd Mo O O Mo O O O Nd O O O O O O Nd", "tags": "00101001100001000111111100000101000011100011011011010110011001000110111021122122111211212121211222121211122111121121221122221122221212211212122111111111111111111111111", "positions_angstrom": [[4.132, 8.754, 6.017], [2.688, 8.373, 5.315], [1.774, 1.328, 12.442], [7.721, 10.191, 6.378], [8.051, 7.351, 10.03], [3.812, 10.216, 6.624], [1.936, 1.716, 6.135], [2.272, 1.262, 10.908], [8.452, 9.375, 11.791], [5.612, 3.394, 6.728], [0.353, 2.418, 8.225], [10.269, 0.332, 6.731], [8.254, 7.881, 8.552], [9.555, 2.99, 10.357], [8.756, 3.938, 7.987], [3.432, 5.638, 8.435], [9.342, 2.672, 8.818], [4.66, 0.265, 10.173], [1.77, 7.219, 12.477], [6.665, 3.296, 10.975], [4.587, 6.685, 14.107], [5.416, 5.442, 10.229], [8.041, 1.423, 12.355], [1.192, 6.563, 9.927], [0.407, 1.832, 6.686], [3.043, 1.366, 8.404], [9.001, 9.326, 8.535], [4.945, 4.82, 6.305], [0.233, 7.231, 5.636], [1.255, 10.439, 13.12], [9.237, 6.753, 6.075], [3.557, 7.395, 10.175], [8.638, 3.799, 6.36], [2.546, 6.866, 9.06], [3.883, 5.871, 6.88], [1.753, 7.31, 6.162], [0.772, 6.446, 11.485], [7.482, 2.935, 12.329], [4.18, 2.93, 10.293], [9.83, 2.774, 5.859], [2.514, 5.866, 5.985], [5.71, 3.415, 8.333], [0.647, 4.82, 11.668], [4.964, 9.684, 11.371], [7.04, 8.724, 6.159], [8.812, 3.938, 12.521], [3.567, 9.461, 12.112], [8.46, 1.379, 8.34], [5.493, 3.82, 9.93], [0.436, 2.323, 12.51], [4.424, 7.41, 6.905], [8.366, 7.77, 11.561], [5.634, 8.903, 5.354], [4.866, 6.814, 10.965], [10.204, 3.531, 11.735], [9.16, 6.843, 7.698], [8.917, 5.226, 5.647], [3.562, 1.454, 9.941], [5.659, 8.257, 10.915], [3.354, 1.25, 6.836], [6.888, 8.104, 7.68], [9.81, 7.055, 11.883], [7.098, 3.296, 6.063], [4.581, 2.198, 6.324], [8.854, 0.055, 7.49], [6.032, 10.347, 12.379], [6.814, 3.26, 13.787], [1.863, 7.658, 7.782], [7.371, 7.098, 12.608], [4.602, 6.355, 12.508], [7.604, 10.39, 12.756], [8.114, 7.74, 5.412], [9.034, 1.431, 24.631], [7.515, 2.821, 15.614], [7.793, 4.906, 21.028], [6.225, 1.428, 24.681], [9.035, 4.933, 24.629], [2.258, 6.572, 19.019], [1.295, 3.18, 22.869], [3.79, 8.429, 24.632], [7.667, 8.442, 20.977], [9.577, 2.398, 15.867], [3.546, 6.582, 20.571], [10.329, 10.178, 24.258], [3.754, 3.812, 18.711], [4.205, 3.383, 20.579], [3.785, 1.436, 24.627], [7.031, 6.288, 18.469], [7.662, 1.43, 23.158], [9.274, 10.341, 18.278], [3.826, 6.679, 22.672], [5.21, 10.404, 16.74], [9.041, 8.431, 24.632], [5.736, 2.92, 16.671], [7.578, 1.111, 16.738], [3.782, 4.933, 24.633], [6.224, 4.929, 24.682], [3.82, 3.186, 22.672], [6.002, 1.432, 18.151], [5.079, 6.68, 24.258], [8.899, 6.003, 17.699], [2.414, 4.931, 23.156], [9.419, 1.722, 17.783], [0.992, 8.134, 19.437], [6.789, 6.588, 20.381], [6.545, 3.18, 22.868], [10.332, 6.68, 24.253], [0.527, 4.883, 14.396], [8.617, 7.271, 16.135], [1.092, 1.8, 17.72], [3.718, 0.411, 18.626], [9.071, 3.179, 22.674], [8.72, 3.193, 20.427], [2.387, 8.805, 13.52], [7.662, 4.93, 23.158], [8.633, 10.109, 20.265], [9.074, 10.178, 22.674], [0.976, 4.93, 24.679], [9.754, 7.309, 19.02], [1.486, 0.757, 19.448], [0.975, 1.429, 24.685], [6.231, 8.431, 24.683], [6.548, 10.179, 22.866], [5.074, 3.18, 24.256], [0.44, 5.79, 16.977], [7.81, 10.086, 14.322], [6.55, 6.681, 22.871], [5.082, 10.178, 24.256], [1.298, 10.18, 22.87], [3.825, 10.177, 22.675], [2.561, 4.792, 21.018], [9.075, 6.681, 22.672], [3.447, 5.731, 14.895], [2.417, 8.431, 23.158], [2.411, 1.43, 23.159], [2.649, 1.619, 20.845], [9.57, 4.356, 18.883], [1.301, 6.682, 22.864], [5.901, 6.218, 14.948], [10.325, 3.179, 24.258], [1.79, 9.483, 18.227], [7.667, 8.43, 23.159], [0.982, 8.428, 24.681], [2.484, 8.318, 20.986], [1.455, 2.23, 15.294], [5.181, 5.218, 20.614], [1.483, 7.482, 15.117], [8.224, 5.917, 14.219], [4.917, 10.06, 20.6], [10.326, 2.015, 19.851], [5.433, 1.931, 20.062], [1.434, 4.307, 18.711], [1.533, 5.753, 15.496], [2.571, 10.186, 15.648], [7.963, 1.336, 21.075], [3.523, 9.718, 17.07], [7.755, 2.517, 18.759], [5.123, 7.759, 20.138], [2.369, 4.235, 16.447], [4.861, 5.01, 16.877], [7.949, 4.605, 16.296], [0.239, 9.83, 20.34], [2.747, 2.016, 13.526], [3.914, 8.054, 17.215], [6.779, 10.256, 19.079], [4.137, 8.198, 14.381], [7.453, 9.282, 16.371]]}, "structure_after_r2SCAN": {"cell_angstrom": [10.5, 10.5, 30.0], "elements": "Si O Si O O O O O O Si O O Si O O O Si O O O Si O O O Si O O O O O Si O Si Si Si Si Si Si O O O O O Si Si O O O Si O O Si O Si Si O O Si O Si O O O O Si O O O O O Si O O Hf O O O O O O O O Hf Hf O Hf O O Hf O O O O O O O O O Hf Hf Hf Hf Hf Hf Hf O Hf O O O O O Hf Hf Hf Hf O O O Hf O O O Hf O O O Hf O O O O O Hf Hf O O O O Hf O Hf O O Nd O O Nd Nd O O Nd Mo O O Mo O O O Nd O O O O O O Nd", "tags": "00101001100001000111111100000101000011100011011011010110011001000110111021122122111211212121211222121211122111121121221122221122221212211212122111111111111111111111111", "positions_angstrom": [[4.132, 8.754, 6.017], [2.688, 8.373, 5.315], [1.731, 1.363, 12.452], [7.721, 10.191, 6.378], [7.936, 7.348, 10.007], [3.812, 10.216, 6.624], [1.936, 1.716, 6.135], [2.223, 1.264, 10.92], [8.327, 9.34, 11.76], [5.612, 3.394, 6.728], [0.353, 2.418, 8.225], [10.269, 0.332, 6.731], [8.254, 7.881, 8.552], [9.519, 2.942, 10.364], [8.756, 3.938, 7.987], [3.432, 5.638, 8.435], [9.342, 2.672, 8.818], [4.575, 0.234, 10.26], [1.696, 7.17, 12.479], [6.643, 3.201, 10.844], [4.208, 6.414, 14.077], [5.382, 5.424, 10.261], [7.986, 1.361, 12.396], [1.224, 6.492, 9.909], [0.407, 1.832, 6.686], [3.043, 1.366, 8.404], [9.001, 9.326, 8.535], [4.945, 4.82, 6.305], [0.233, 7.231, 5.636], [1.127, 10.477, 13.144], [9.237, 6.753, 6.075], [3.559, 7.447, 10.141], [8.638, 3.799, 6.36], [2.546, 6.866, 9.06], [3.883, 5.871, 6.88], [1.753, 7.31, 6.162], [0.719, 6.429, 11.439], [7.38, 2.842, 12.22], [4.128, 2.928, 10.284], [9.83, 2.774, 5.859], [2.514, 5.866, 5.985], [5.71, 3.415, 8.333], [0.527, 4.82, 11.636], [4.874, 9.669, 11.475], [7.04, 8.724, 6.159], [8.672, 3.868, 12.478], [3.492, 9.434, 12.254], [8.46, 1.379, 8.34], [5.439, 3.812, 9.902], [0.38, 2.344, 12.525], [4.424, 7.41, 6.905], [8.317, 7.729, 11.54], [5.634, 8.903, 5.354], [4.811, 6.805, 10.976], [10.114, 3.522, 11.748], [9.16, 6.843, 7.698], [8.917, 5.226, 5.647], [3.517, 1.444, 9.955], [5.595, 8.248, 11.047], [3.354, 1.25, 6.836], [6.888, 8.104, 7.68], [9.826, 7.174, 11.689], [7.098, 3.296, 6.063], [4.581, 2.198, 6.324], [8.854, 0.055, 7.49], [5.939, 10.352, 12.479], [6.568, 3.181, 13.593], [1.863, 7.658, 7.782], [7.402, 7.007, 12.617], [4.436, 6.292, 12.474], [7.532, 10.318, 12.772], [8.114, 7.74, 5.412], [8.65, 0.793, 24.38], [7.266, 2.289, 15.311], [7.446, 4.318, 20.803], [5.841, 0.791, 24.43], [8.651, 4.296, 24.378], [2.02, 5.999, 18.712], [0.911, 2.542, 22.619], [3.406, 7.792, 24.381], [7.33, 7.863, 20.734], [9.361, 1.939, 15.672], [3.218, 5.98, 20.316], [9.945, 9.54, 24.007], [3.435, 3.172, 18.404], [3.842, 2.784, 20.302], [3.401, 0.798, 24.376], [6.76, 5.72, 18.317], [7.279, 0.793, 22.907], [9.078, 9.948, 18.025], [3.442, 6.041, 22.421], [5.2, 9.696, 16.314], [8.657, 7.794, 24.381], [5.432, 2.298, 16.303], [7.363, 0.745, 16.628], [3.398, 4.296, 24.382], [5.84, 4.291, 24.432], [3.436, 2.549, 22.421], [5.724, 0.903, 17.915], [4.695, 6.042, 24.007], [8.558, 5.416, 17.514], [2.03, 4.294, 22.905], [9.096, 1.436, 17.618], [0.744, 7.572, 19.13], [6.436, 6.01, 20.181], [6.161, 2.543, 22.618], [9.948, 6.042, 24.003], [-0.091, 5.022, 14.192], [8.253, 6.753, 16.04], [0.782, 1.427, 17.634], [3.768, -0.198, 18.225], [8.687, 2.541, 22.424], [8.327, 2.579, 20.266], [2.202, 8.774, 13.544], [7.278, 4.293, 22.907], [8.318, 9.544, 20.033], [8.69, 9.541, 22.423], [0.592, 4.293, 24.428], [9.495, 6.709, 18.791], [0.996, 0.177, 19.25], [0.591, 0.792, 24.434], [5.848, 7.794, 24.433], [6.165, 9.542, 22.615], [4.691, 2.543, 24.005], [0.119, 5.342, 16.833], [7.788, 10.034, 14.328], [6.166, 6.044, 22.62], [4.698, 9.541, 24.005], [0.914, 9.543, 22.619], [3.441, 9.539, 22.424], [2.183, 4.169, 20.721], [8.691, 6.044, 22.421], [2.988, 5.426, 14.634], [2.034, 7.794, 22.907], [2.027, 0.793, 22.908], [2.312, 0.909, 20.56], [9.309, 3.588, 18.592], [0.917, 6.044, 22.613], [5.45, 5.769, 14.904], [9.941, 2.541, 24.007], [1.587, 9.033, 18.077], [7.283, 7.793, 22.908], [0.598, 7.791, 24.43], [2.084, 7.656, 20.75], [1.17, 1.609, 15.244], [4.819, 4.602, 20.368], [1.172, 7.268, 15.133], [7.706, 5.506, 14.162], [4.602, 9.513, 20.342], [9.867, 1.319, 19.77], [5.069, 1.318, 19.858], [1.154, 3.827, 18.397], [1.101, 5.531, 15.302], [2.357, 9.858, 15.517], [7.535, 0.716, 20.859], [3.52, 9.154, 16.751], [7.314, 2.039, 18.641], [4.779, 7.213, 20.003], [1.931, 3.767, 16.115], [4.258, 4.22, 16.387], [7.707, 4.004, 16.105], [-0.134, 9.157, 20.113], [2.68, 1.975, 13.584], [3.669, 7.5, 17.124], [6.544, 9.68, 18.781], [3.834, 7.931, 14.496], [7.534, 8.958, 16.343]]}, "notes_on_the_results": {"known_limit": "Where our DFT code holds a lanthanide's 4f shell in the core, it uses pslibrary's PAW files with an added f projector. That projector was set by agreement with VASP, so a repeat in VASP isn't wholly independent. "}, "run_times": ["melt and quench of 2 cells with the learned potential PET-MAD, 64 runs (167 atoms): 3,159 to 6,174 s each on 4 vCPUs (AMD EPYC).", "r²SCAN relaxation in our DFT code, 128 runs (167 atoms): 173 to 892 s each on 16 vCPUs (AMD EPYC, Intel Xeon).", "HSE06 single point in our DFT code, 4 runs (167 atoms): 528 to 905 s each on 16 vCPUs (AMD EPYC)."]}